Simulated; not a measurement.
{"formula": "BaCaPdO3", "space_group": "C2/m", "property": "electronic permittivity and Born charges", "method": {"name": "HSE06 perturbation theory, with the ions held, on the structure from r²SCAN", "program": "dft", "known_error": "In our tests of HSE06 on 19 crystals without moments, the electronic permittivity was typically 2% from the measured one, and at worst 35% too low."}, "notes": ["The indices and the reflectance, at normal incidence, hold well below the gap and above the vibrations, and the polarisability is by Clausius and Mossotti's relation. A single permittivity is a mean over directions, and the single index and the reflectance follow from the mean electronic permittivity. The principal indices are listed lowest first, and the birefringence is their spread.", "Tensors have x along a and y in the plane of a and b, and a Born tensor is that of the atom at its site's listed position, with a row for each direction of the field. An element's sites are numbered in the structure's order.", "The structure's stability wasn't tested in HSE06."], "caution": "Some of these results are doubtful; see the notes after them.", "values": {"electronic_permittivity": 4.82, "refractive_index": 2.2, "principal_refractive_indices": [2.047, 2.246, 2.286], "birefringence": 0.239, "reflectance_below_the_gap": 0.14, "electronic_polarisability_Å3_per_formula_unit": 12.2, "electronic_permittivity_tensor": [[4.98, 0, 0.22], [0, 5.23, 0], [0.22, 0, 4.25]], "born_charges_e": [{"site": "Ba", "mean": 2.79, "tensor": [[2.98, 0, 0.01], [0, 2.56, 0], [0.01, 0, 2.82]]}, {"site": "Ca", "mean": 2.58, "tensor": [[2.74, 0, 0.06], [0, 2.34, 0], [0.08, 0, 2.64]]}, {"site": "Pd", "mean": 1.55, "tensor": [[2.16, 0, 0.75], [0, 2.76, 0], [0.74, 0, -0.28]]}, {"site": "O1", "mean": -2.3, "tensor": [[-1.39, 0, 0.02], [0, -4.11, 0], [0.02, 0, -1.4]]}, {"site": "O2", "mean": -2.3, "tensor": [[-3.14, 0, -0.32], [0, -1.84, 0], [-0.45, 0, -1.92]]}, {"site": "O3", "mean": -2.32, "tensor": [[-3.36, 0, -0.52], [0, -1.72, 0], [-0.41, 0, -1.87]]}]}, "structure": {"cell": {"a": 13.2, "b": 3.978, "c": 7.231, "beta": 105.56}, "sites": [["Ba", "4i", 0.1445, 0, 0.0769], ["Ca", "4i", 0.1488, 0, 0.5691], ["Pd", "4i", 0.4978, 0, 0.7292], ["O", "4i", 0, 0, 0.2966], ["O", "4i", 0.3356, 0, 0.6475], ["O", "4i", 0.3425, 0, 0.1942]], "relaxed_in": "r²SCAN", "starting_structure": "a calculated one from the Alexandria database"}, "ground_state": {"method": "r²SCAN", "program": "dft", "energy_above_hull_meV_per_atom": 50, "magnetic_order": "none"}, "notes_on_the_results": {"notes": ["Where the gap without exact exchange is narrow or closed, as it is here, HSE06's electronic permittivity can be far off.", "The remaining notes are on the crystal's structure and ground state.", "In our tests on compounds of Rh, Ir, Pd, Pt or Au with oxygen or a halogen, so narrow a gap in r²SCAN was typically 45 to 65% narrower than HSE06's, which may itself be too wide."]}, "run_times": {"this_property": ["HSE06 single point (12 atoms, 60 k-points): 16 s on 16 vCPUs (Intel Xeon).", "HSE06 DFPT permittivity and Born charges with their ground state (12 atoms, 60 k-points, further k-points of its own for the field's response): 2.2 min on 32 vCPUs (Intel Xeon).", "Together these used 75 vCPU-minutes."]}}